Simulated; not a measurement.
{"formula": "BaMgTe2O7", "space_group": "Ama2", "property": "point defect", "of": {"defect": "F on O's site", "site": ["O", "8c", 0.0061, 0.3444, 0.8089]}, "method": {"name": "HSE06 supercell at one k-point, with the atoms held where r²SCAN left them after a search in PBEsol, and corrected for its size", "program": "VASP 6.6.1, with our DFT code for the band gap and the permittivities, and pydefect 0.10.1 for the correction"}, "notes": ["VASP then ran HSE06 on three of the defect's structures and on the perfect cell, with the atoms held. Those are the states that were stable in r²SCAN or might become so, and the hybrid hasn't tested any other charge. The valence-band top is the perfect cell's highest level, moved by r²SCAN's step from its k-point to the true top, and the gap of 3.8 eV is HSE06's by our DFT code. These values leave out spin–orbit coupling, which hardly changes the ground state's gap.", "Only the nearest neighbours are listed, so longer bonds may be left out.", "The remaining notes are on the crystal's structure and ground state.", "The gap in r²SCAN is typically 20 to 30% too narrow, by our tests."], "caution": "Some of these results are doubtful; see the notes after them.", "structure": {"cell": {"a": 5.579, "b": 15.279, "c": 7.324}, "sites": [["Ba", "4b", 0.25, 0.2088, 0], ["Mg", "4b", 0.25, 0.1175, 0.4856], ["Te", "4b", 0.25, 0.4221, 0.7383], ["Te", "4b", 0.25, 0.4263, 0.2553], ["O", "4a", 0, 0, 0.125], ["O", "4b", 0.25, 0.364, 0.4975], ["O", "4b", 0.25, 0.4857, 0.9641], ["O", "8c", 0.0057, 0.1439, 0.6879], ["O", "8c", 0.0061, 0.3444, 0.8089]], "relaxed_in": "r²SCAN", "starting_structure": "a measured one from the Crystallography Open Database"}, "values": {"host_band_gap_eV": 3.81, "stable_charges": [1, -1], "transition_levels": [{"charges": "+1/-1", "above_valence_band_eV": 2.56, "below_conduction_band_eV": 1.25}]}, "ground_state": {"method": "r²SCAN", "program": "our DFT code", "energy_above_hull_meV_per_atom": 0, "magnetic_order": "none"}, "notes_on_the_results": {"notes": ["Charges from +1 to −1 were calculated, in a supercell of 88 atoms whose images lie 10.1 Å apart. There, at one mean-value k-point, away from Γ, VASP relaxed 13 defect structures with PBEsol, and then, with r²SCAN, the best at each charge that the defect held. A relaxation stops, often at its first step in the second functional, once it is predicted to gain under 4 meV more in the first or 8 meV in the second, and that gain is counted. One that runs out of steps may have up to 50 meV left. The size correction (after Kumagai and Oba) uses a static permittivity of 9.1 to 18.9 by axis. Of three sites it is on the one that is lowest at a charge of +1, by 0.31 and 0.56 eV in PBEsol. Its other charges were started only there, and on another site its levels may differ. Of the five sites that O has, only three were calculated.", "As the Fermi level rises through the gap, the defect's charge goes from +1 to −1. (+1/−1) lies 2.56 eV above the valence-band top and 1.25 eV below the conduction-band bottom. It takes more than one electron at once (negative U), and there the charge 0 lies 0.39 eV higher.", "Counting from the valence-band top, the study from r²SCAN's energies, in the same gap, has (+1/−1) at 2.65 eV.", "At a charge of +1, it has 1 Mg at 2.06 Å and 1 Te at 2.07 Å, where O had 1 Te at 1.88 Å and 1 Mg at 2.01 Å. At a charge of −1, it has 1 Mg at 1.95 Å, where O had 1 Te at 1.88 Å and 1 Mg at 2.01 Å (of which 1 Te is now 2.51 Å away), and lies 0.6 Å off the site.", "HSE06 often makes so wide a gap too narrow, by a few tenths of an eV or, in the widest, by over 2 eV, so levels may lie further from one edge or both than is given, and one just inside the true gap may be missed."], "on_the_method": {"known_error": "Twenty donors' levels were 0.13 eV from measured ones on average, but the eight deeper than 0.1 eV were 0.3 off and the worst 1.2."}}, "run_times": {"this_property": ["Our DFT code, r²SCAN single point (22 atoms, 36 k-points): 17 s on 4 vCPUs (AMD EPYC).", "Our DFT code, HSE06 single point with band energies (22 atoms, 36 k-points, bands at 1 k-point): 2.0 min on 16 vCPUs (AMD EPYC).", "Our DFT code, r²SCAN single point with band energies (22 atoms, 64 k-points, bands at 4 k-points): 23 s on 4 vCPUs (AMD EPYC).", "Our DFT code, r²SCAN DFPT Γ-point phonons, permittivity and Born charges with their ground state (22 atoms, 48 k-points, further k-points of its own for the field's response): 2.4 min on 16 vCPUs (AMD EPYC).", "pydefect, finite-size charge corrections, 14 runs: 2 to 4 s each on 4 vCPUs (AMD EPYC), summing to 38 s.", "Its runs, timed or not, include those on the perfect crystal, and the semilocal search for the defect's structures."]}}